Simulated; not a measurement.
{"step": "dmap* + H2O2* → Hdmap* + OOH*", "abbreviations": {"Hdmap": "1-dimethylamino-2-propanol, C5H13NO", "dmap": "1-dimethylamino-2-propoxide, C5H12NO"}, "face": "Cu(111)", "about": "Part of a network of reactions for the thermal atomic layer deposition of Cu on itself. The slab was cut from the crystal at rev-vdW-DF2's lattice (a = 3.608 Å), and is 6.2 Å thick, with its lowest 50% of atoms held. In rev-vdW-DF2's tests of this slab with Cl, CO and an adatom, a finer k-mesh than the energies' moved an energy of adsorption by up to 0.02 eV (1.4%), a wider cell (where the site was the same) by 0.03 eV (2.2%), and more held layers by 0.04 eV (3.0%), where the percentages are of those energies' mean size.", "method": "Plane-wave PAW DFT in our DFT code. rev-vdW-DF2 made the structures and vibrations, from starts that learned potentials proposed, and r²SCAN+rVV10, optB88-vdW and RPBE are single points on those structures. optB88-vdW is close kin to rev-vdW-DF2, so their agreement shows little, and RPBE has no dispersion, so it binds large fragments too weakly. A star marks what is adsorbed. Each fragment is alone in its cell on a clean face, where a film that grows is crowded and rough. Energies are electronic, with no zero-point energy unless they say so. The slab is Cu64, with its lowest 32 atoms held, in a cell of 0.90 nm² by 25 Å, with a dipole correction. Its k-mesh is 2×2 shifted for structures and 4×4 shifted for energies, which are extrapolated from a Gaussian smearing of 0.2 eV. Each energy had a search for lower electronic states. rev-vdW-DF2's also tested for a magnet, and the other methods have spin only where it found one. Wavenumbers are with the slab held still, so by the reduced mass the stretch of a bond to one of its atoms is too low, by up to about half where that atom is much the lighter. Reactants and products are each at their lowest found, and apart, from runs that aren't among those timed here. Atoms count as bonded within 1.22 times the sum of their covalent radii plus 0.1 Å, and hollows of different stacking aren't told apart.", "search": "The learned potential PET-MAD began 18 scans and 40 guesses with the bonds half made, and refined the lowest, which it also tried at 24 other places. Another learned potential climbed from 32 copies of the lowest tops. DFT tried 3 of the lowest paths, and a lower one may exist. Moves between sites and conformers are taken to be faster than the step. One calculator jumped between all these structures, which is the likely cause of any warning on its trajectory's energy.", "known_errors": ["Against 15 barriers of small molecules on Ru, Rh, Ir and NiAl, derived from measurements (three are those of functionals that match molecular beams, one of them RPBE), the mean absolute error was 0.41 eV (46% of the mean size) in rev-vdW-DF2, 0.50 (55%) in r²SCAN+rVV10, 0.35 (39%) in optB88-vdW and 0.16 (18%) in RPBE. On average rev-vdW-DF2 put the 7 from the gas 0.56 eV (77%) too low, the 5 splittings on the surface 0.29 eV (31%) too low and the 3 recombinations 0.28 eV (22%) too high. In rev-vdW-DF2, 29 differences between them of over 0.2 eV (0.87 on average) were 58% off, and 86% had the right sign. So rev-vdW-DF2 missed our pass mark (0.2 eV and 25%, with differences under 50% off and 85% right in sign). RPBE met it. Trends between faces are barely tested. No measured case had a halogen, a precursor or a large ligand, or was on Mo or a silicide.", "A random 162 steps were searched again on PET-MAD alone, about three times as hard and from another seed. In rev-vdW-DF2 its top was over 0.1 eV lower (about 14% of a typical barrier) in 24, and that much higher in 11. Only 10 of the lower ones were converged saddles that lead to the products, and those were at most 0.5 eV lower.", "As a test of the program alone, VASP made r²SCAN+rVV10 single points on the same structures for 1099 steps of smaller fragments without spin. Its barriers differed from our DFT code's by a mean 0.004 eV (0.6% of their mean size), and by at most 0.03."], "outcome": "The top is a saddle that was converged on DFT's forces, with a negative curvature along its mode. DFT relaxations from its two sides gave the structures before and after it. Those could stop at 0.05 eV/Å, so either may be a shelf and no true minimum.", "top_above_the_reactants_eV": {"rev-vdW-DF2": 0.13, "r²SCAN+rVV10": 0.22, "optB88-vdW": 0.1, "RPBE": 0.22, "range": "0.12 eV, 72% of their mean size (0.12 eV without RPBE)"}, "reaction_energy_eV": {"rev-vdW-DF2": 0.19, "r²SCAN+rVV10": 0.27, "optB88-vdW": 0.17, "RPBE": 0.12, "range": "0.15 eV, 80% of their mean size (0.10 eV without RPBE)", "signs": "agree"}, "rates": {"about": "By transition-state theory, at kT/h over the highest in free energy of the top and the two sides, with no tunnelling, diffusion or count of equivalent paths. Where two fragments meet, a constant is per site, and is to be multiplied by both coverages. The adsorbate's atoms vibrate harmonically on a rigid slab, with imaginary modes and those under 50 cm⁻¹ raised to that, which understates the entropy of what is loosely bound.", "°C": [200, 300, 400], "forward": {"rev-vdW-DF2_zero_point_change_to_the_top_eV": -0.11, "rev-vdW-DF2_prefactor_over_the_top_at_300_°C_per_s": "8.8e+11", "log10_rate_constant_per_s": {"rev-vdW-DF2": [10.8, 11.2, 11.5], "r²SCAN+rVV10": [10.0, 10.6, 11.0], "optB88-vdW": [11.1, 11.4, 11.7], "RPBE": [10.8, 11.0, 11.1], "range": [1.1, 0.8, 0.7], "range_without_RPBE": [1.1, 0.8, 0.7]}}, "backward": {"rev-vdW-DF2_zero_point_change_to_the_top_eV": -0.08, "rev-vdW-DF2_prefactor_over_the_top_at_300_°C_per_s": "2.1e+12", "log10_rate_constant_per_s": {"rev-vdW-DF2": [13.0, 13.1, 13.1], "r²SCAN+rVV10": [13.0, 13.1, 13.1], "optB88-vdW": [13.0, 13.1, 13.1], "RPBE": [12.1, 12.2, 12.2], "range": [0.9, 0.9, 0.9], "range_without_RPBE": [0.0, 0.0, 0.0]}}}, "in_rev-vdW-DF2": {"apart": {"dmap*": "O to 3 Cu; N to 1 Cu", "H2O2*": "O to 1 Cu", "Hdmap*": "N to 1 Cu", "OOH*": "O to 2 Cu; O to 1 Cu"}, "along_the_path": {"before": {"eV_against_the_top_on_the_structures_mesh": -0.2, "parting_O22–H23_Å": 1.01, "forming_O7–H23_Å": 1.72, "bonded": "O to 2 Cu; N to 1 Cu; O to 1 Cu"}, "top": {"eV_against_the_top_on_the_structures_mesh": 0.0, "parting_O22–H23_Å": 1.18, "forming_O7–H23_Å": 1.25, "bonded": "O to 1 Cu (×2); N to 1 Cu"}, "after": {"eV_against_the_top_on_the_structures_mesh": -0.13, "parting_O22–H23_Å": 1.56, "forming_O7–H23_Å": 1.02, "bonded": "O to 1 Cu; O to 2 Cu"}}, "at_the_top": {"bonds_to_the_slab_Å": {"O7–Cu(s)": [2.04], "N11–Cu(s)": [2.27], "O22–Cu(s)": [2.11]}, "own_bonds_Å": {"C1–C5": 1.52, "C5–O7": 1.43, "C5–C8": 1.52, "C8–N11": 1.49, "N11–C12": 1.48, "N11–C16": 1.48, "O20–O22": 1.49, "O7–H23": 1.25, "O22–H23": 1.18}, "bader_charge_e": -0.64, "bader_charges_e": {"C1": 0.01, "C5": 0.51, "O7": -1.11, "C8": 0.29, "N11": -0.93, "C12": 0.29, "C16": 0.29, "O20": -0.58, "O22": -0.64}, "work_function_eV": {"clean": 5.02, "with_it": 4.03}, "d_band_centre_of_the_bonded_atoms_when_clean_eV": -2.44, "largest_move_of_a_slab_atom_Å": 0.25, "wavenumbers_cm-1": "339i 37 51 58 70 107 115 126 147 183 193 213 227 251 302 309 317 327 342 403 437 464 505 548 616 765 813 857 901 926 989 1005 1050 1069 1076 1122 1147 1166 1199 1221 1262 1294 1301 1333 1346 1359 1381 1402 1415 1420 1426 1431 1437 1441 1449 1590 2858 2869 2876 2884 2908 2920 2954 2983 2991 2993 3017 3034 3370", "structure_Å": "C1 0.00 0.00 3.56; H2 0.54 0.63 2.83; H3 0.45 0.14 4.55; H4 -1.05 0.33 3.60; C5 0.06 -1.46 3.12; H6 -0.51 -2.07 3.85; O7 -0.57 -1.63 1.85; C8 1.50 -1.95 3.09; H9 1.88 -1.94 4.13; H10 2.13 -1.24 2.51; N11 1.71 -3.30 2.50; C12 3.09 -3.71 2.86; H13 3.31 -4.69 2.42; H14 3.82 -2.98 2.48; H15 3.20 -3.77 3.96; C16 0.77 -4.28 3.08; H17 0.85 -4.30 4.18; H18 -0.26 -4.05 2.78; H19 1.03 -5.28 2.69; O20 -3.68 -1.52 2.85; H21 -3.98 -0.79 2.26; O22 -2.88 -2.34 1.89; H23 -1.77 -1.95 1.98; Cu(s) 0.18 -0.97 0.08; Cu(s) 1.53 -3.24 0.24; Cu(s) -3.62 -3.19 0.10"}}, "notes": ["In rev-vdW-DF2, r²SCAN+rVV10, optB88-vdW the top lies below the reactants or the products, so the barrier is only the rise to the higher of those."], "run_times": ["a search for a fragment's poses with the learned potential PET-MAD (83 atoms): 927 s on 16 vCPUs (Intel Xeon).", "a search for a step's saddles with the learned potential PET-MAD (87 atoms): 1,613 s on 16 vCPUs (Intel Xeon).", "rev-vdW-DF2 search for a saddle and its ends in our DFT code, with the learned potential PET-MAD choosing the steps (87 atoms): 776 s on 16 vCPUs (AMD EPYC).", "rev-vdW-DF2 relaxation of a slab in our DFT code (64 atoms): 33 s on 16 vCPUs (AMD EPYC).", "rev-vdW-DF2 single point on a slab in our DFT code, with a search for lower electronic states, 3 runs (64 to 87 atoms): 22 to 1,766 s each on 16 vCPUs (AMD EPYC, Intel Xeon).", "r²SCAN+rVV10 single point on a slab in our DFT code, with a search for lower electronic states, 2 runs (64 to 87 atoms): 210 to 330 s each on 16 vCPUs (AMD EPYC, Intel Xeon).", "optB88-vdW single point on a slab in our DFT code, with a search for lower electronic states, 2 runs (64 to 87 atoms): 73 to 139 s each on 16 vCPUs (Intel Xeon).", "RPBE single point on a slab in our DFT code, with a search for lower electronic states, 2 runs (64 to 87 atoms): 50 to 160 s each on 16 vCPUs (AMD EPYC, Intel Xeon).", "searches for saddles and their ends with a learned potential, and not DFT (87 atoms): 18 s on one shared H100.", "rev-vdW-DF2 force constants of an adsorbate by finite differences in our DFT code, 4 runs (87 atoms): 562 to 1,565 s each on 16 vCPUs (Intel Xeon)."]}